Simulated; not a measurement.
{"material": "amorphous Sb₂₂Te₅₉Se₁₉", "family": "selector and phase-change alloys", "design": {"base": "Te", "second": "Sb", "second_percent": 22, "third": "Se", "third_percent": 19, "fourth": null, "fourth_percent": 0}, "nominal_atomic_percent": {"Sb": 22.0, "Se": 19.0, "Te": 59.0}, "method": "One cell of this glass. A learned potential (a NEP) made a melt of about 100 atoms at 1400 K. The DFT code then cooled it on r²SCAN+rVV10's own forces, from 1200 to 300 K at 14 K/ps under 0.3 GPa, at Γ, with large-core PAW datasets, a cutoff of 300 eV, a smearing of 0.15 eV, steps of 10 fs and a loose convergence of the electrons. It then relaxed the atoms and the volume at 0 K, with its usual datasets. One cell's values scatter about the glass's. The load was chosen to bring six trial glasses near their measured densities when a learned potential cooled them. So fast a quench leaves more disorder than a real glass has, and the composition may really crystallise or unmix. The DFT code calculated the cells in r²SCAN+rVV10 at Γ, without spin. A cell counts as relaxed if no force is over 0.15 eV/Å. A learned potential proposes how the ions follow a strain or a field, and directions in which it slides are pinned. That can leave one cell's modulus a fifth too high. The moduli are Voigt's averages, an upper bound. Neighbours are counted within 0.4 Å of the sum of their covalent radii but not across four-membered rings, and their means are over the atoms. The mean bond length averages each kind of bond's median. The formation energy is from the elements' crystals, in the same build and at the same cutoff but on their own k-meshes, with no correction. The electrons' responses are plain r²SCAN's. ε∞ and the Born charges are by perturbation theory, on a shifted 2×2×2 mesh. The spectrum is the DFT code's, of independent electrons on a 2×2×2 mesh, with the empty bands raised by HSE06's shift. Tauc's line is fitted where α is 100,000 to 400,000 per cm. The index is at 1550 nm, from that spectrum alone. The index leaves out the defects' absorption, below the Tauc gap or under 0.25 eV in r²SCAN. From that cut up to the foot of the range of Tauc's fit, or to 0.2 eV above the cut if that is higher, ε₂ is capped by a curve of Tauc's form, (1 − cut/E)², which is scaled to meet the spectrum there, so that ε₂ falls to zero with no step. That shape is a choice. The cut, and the share of ε₂ that the cap keeps, are the whole glass's. A nearly gapless cell's index can be a fifth from the others'. In plain r²SCAN this cell's gap is 0.67 eV at Γ, but 0.61 eV on the spectrum's mesh, so a gap at Γ overstates its band gap.", "check_against_measurements": "None of these values has been checked against measurements.", "atoms_in_the_cell": {"Sb": 22, "Se": 19, "Te": 59}, "density_g_per_cm3": 5.589, "youngs_modulus_gpa": null, "mean_coordination": 2.36, "mean_bond_length_angstrom": 2.763, "formation_energy_ev_per_atom": 0.019, "static_dielectric_constant": 31.687, "refractive_index": 4.203, "tauc_gap_ev": 0.867, "bulk_modulus_gpa": null, "shear_modulus_gpa": null, "electronic_dielectric_constant": 15.63, "hse06_gap_between_levels_at_gamma_ev": 0.965, "failures": [], "structure_relaxed_by_dft": {"cubic_cell_side_angstrom": 15.152, "positions_angstrom": {"Sb": [[5.875, 1.81, 11.221], [14.47, 7.356, 7.808], [6.507, 5.684, 7.285], [1.199, 10.519, 3.923], [1.11, 2.168, 3.418], [1.207, 1.24, 7.698], [9.264, 7.201, 10.465], [0.676, 12.81, 2.226], [15.096, 6.448, 3.093], [5.772, 4.717, 10.832], [2.617, 13.49, 9.977], [9.301, 10.493, 3.264], [2.383, 6.946, 5.924], [6.602, 11.141, 8.244], [6.002, 0.994, 2.729], [12.276, 3.986, 14.947], [10.764, 0.957, 11.612], [8.999, 14.648, 4.934], [13.022, 12.906, 5.42], [9.462, 7.856, 5.779], [1.649, 8.637, 10.99], [4.816, 8.126, 13.048]], "Se": [[0.29, 14.704, 9.422], [2.304, 8.659, 13.538], [8.23, 5.035, 11.602], [7.508, 7.708, 8.562], [13.299, 7.023, 1.311], [8.21, 5.612, 5.335], [9.203, 10.963, 8.842], [1.588, 8.691, 7.777], [14.823, 3.537, 14.084], [7.57, 9.717, 5.048], [6.262, 12.647, 14.471], [11.423, 6.389, 8.46], [14.94, 13.899, 14.012], [10.315, 8.061, 3.26], [3.029, 14.702, 12.257], [7.968, 8.946, 12.003], [1.291, 8.878, 1.902], [7.033, 10.666, 0.403], [6.938, 13.513, 7.194]], "Te": [[7.568, 13.652, 2.747], [12.944, 14.712, 3.274], [3.94, 0.685, 8.482], [0.639, 11.377, 11.206], [4.323, 8.565, 10.221], [12.74, 9.38, 8.809], [8.986, 0.973, 9.358], [8.032, 3.173, 2.616], [13.111, 11.562, 2.069], [5.954, 12.93, 10.363], [13.527, 8.193, 5.276], [13.645, 6.846, 12.382], [1.288, 11.966, 14.741], [12.075, 9.086, 11.866], [12.884, 1.645, 7.071], [12.273, 1.172, 14.741], [8.91, 3.748, 0.021], [14.585, 3.957, 9.964], [4.376, 5.314, 13.162], [1.741, 4.676, 1.465], [4.358, 10.399, 1.263], [13.982, 9.366, 0.471], [3.699, 2.646, 4.434], [13.235, 4.16, 3.345], [7.378, 7.527, 1.98], [4.594, 7.624, 1.266], [9.292, 11.092, 11.415], [8.27, 6.511, 14.776], [10.529, 11.614, 5.554], [12.145, 13.65, 11.075], [11.124, 8.925, 14.629], [4.099, 2.527, 0.043], [14.724, 2.082, 11.953], [5.053, 7.732, 5.918], [1.481, 14.899, 5.297], [2.831, 4.472, 7.357], [3.662, 13.86, 2.422], [9.776, 11.299, 14.779], [6.971, 1.546, 5.356], [11.687, 14.369, 7.496], [10.567, 2.989, 6.238], [9.606, 3.599, 8.8], [3.814, 5.237, 3.228], [6.267, 1.187, 13.939], [4.883, 11.61, 12.551], [15.092, 3.931, 5.453], [14.417, 11.559, 8.782], [8.786, 14.648, 12.922], [9.809, 0.253, 0.428], [1.981, 5.116, 9.905], [11.931, 5.819, 5.964], [3.28, 11.658, 7.013], [12.597, 12.818, 13.668], [4.004, 10.8, 4.173], [4.465, 14.042, 6.174], [2.325, 0.535, 0.765], [10.633, 1.288, 3.23], [3.027, 1.955, 11.337], [11.622, 4.976, 12.341]]}}, "notes_on_the_results": {"why_null": "Values of youngs_modulus_gpa, bulk_modulus_gpa and shear_modulus_gpa that aren't known to be sound are left out."}, "run_times": ["melt and quench on a learned NEP in LAMMPS, and an anneal on PET-MAD-S 1.6, of which only 4 hot melts are used here, 6 runs (100 atoms): 674 to 760 s each on 4 vCPUs (Intel Xeon).", "r²SCAN+rVV10 dynamics in the DFT code, for one of a quench's four stages, 16 runs (100 atoms): 169 to 309 s each on one H100.", "r²SCAN+rVV10 relaxation, 4 runs (100 atoms): 95 to 129 s each on 8 vCPUs (AMD EPYC).", "r²SCAN optical spectrum and HSE06 levels in the DFT code, 4 runs (100 atoms): 142 to 420 s each on 16 vCPUs (AMD EPYC, Intel Xeon).", "r²SCAN+rVV10 elastic constants in the DFT code, with the ions' moves proposed by the learned potential PET-MAD-S 1.6, 4 runs (100 atoms): 246 to 499 s each on 16 vCPUs (AMD EPYC, Intel Xeon).", "r²SCAN response to a field in the DFT code, 3 runs (100 atoms): 26 to 38 s each on one H100.", "r²SCAN+rVV10 force constants in the DFT code, along moves proposed by the learned potential PET-MAD-S 1.6, 3 runs (100 atoms): 184 to 264 s each on 16 vCPUs (AMD EPYC, Intel Xeon)."]}